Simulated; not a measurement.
{"conductor": "TaN (WC type)", "space_group": "P-6m2 (187)", "shape": "a free-standing wire along [10-10]", "atoms_in_the_bare_cut's_repeat": "Ta28N28", "nominal_diameter_nm_at_r²SCAN's_lattice": 1.23, "series": ["The wires of TaN (WC type) along [10-10]", "Conductors' bare wires of about 1.25 nm in diameter"], "about": "The ballistic conductance counts the channels that are open along the current, with the atoms at rest. It's the most that this perfect periodic structure could pass, with ideal contacts, and isn't a resistivity: a real line conducts far less once it's longer than a mean free path, and roughness can scatter its surface's states most.", "method": "Plane-wave PAW DFT in VASP, in r²SCAN, PBEsol and RPBE, at 450 eV, with the datasets N and Ta_pv, about 11 Å of vacuum and no dipole correction. The structure is r²SCAN's, and in PBEsol and RPBE it's scaled evenly to that method's own bulk volume, without being relaxed again. The self-consistent run, which gives the work function, has a Gaussian smearing of 0.06 eV, and k-points that span 60 Å or more. In its fixed potential we took the bands and their slopes at 48 k-points in r²SCAN, on a mesh that is 3 times as fine near the Fermi level. Our own script then continued each level linearly across its cell of that mesh, found the chemical potential at 300 K, and averaged the number of open channels over the electrons' energies. The bulk's values are calculated likewise, along the same direction. The nominal diameter and cross-section are those of a cylinder that holds the conductor's atoms at the bulk's mean volume for an atom. The excess energy is at 0 K, over as much of the bulk crystal as its atoms make. 1 fΩ m² is 10⁻¹⁵ Ω m², and one quantum is 77.5 µS.", "structure_found_by": "Of the round cuts of about this diameter through the crystal, we took the one that breaks the fewest bonds for its girth and keeps near the formula, by a count of bonds and not by DFT. It keeps r²SCAN's bulk lattice along its axis, in the shortest repeat. PBEsol relaxed all its atoms, both as cut and from a shaken start with no symmetry. The shaken one ended no lower, to within 14 meV, so r²SCAN then relaxed the other. Longer repeats and other packings weren't searched, so it needn't be the lowest form, and a real wire might reconstruct or break up. r²SCAN's relaxation has 0.1 eV of smearing, and k-points that span 40 Å or more. With those it also tried a start with parallel moments and one with mixed signs. The cell is 0.217 eV lower with moments, so it was relaxed again with them, and the other methods start from those. Each method's final run also started from larger moments, whose state is taken, with no further relaxation, if it's over 3 meV lower. Another magnetic order may be lower still.", "tests": "Our sums gave free electrons' exact conductance within 1% in one, two and three dimensions, but they can miscount at a node or a small gap, usually upwards, unless the mesh there is very fine. Several metals' bulk conductances are within about 1% of those that a second code, our DFT code, gave by another method, and CoSi's and CuAl2's within 3%. A finer mesh moved most tested bulks' by at most about 1%. In six wires, of Cu, Ru, Mo, NiAl, CoSi and NbAs, a cutoff of 600 eV, 5 Å more vacuum or denser k-points in the self-consistent run moved r²SCAN's conductance by at most 1.3%, its excess energy by 0.2% and its work function by 0.09 eV (2%). Two other settings matter more. ", "lab_check": "The conductance hasn't been checked against measurements. The work functions missed our check, on 24 clean faces of ten elements, in films of 1.5 nm or more, against Derry, Kern and Worth's recommended values (as arXiv:1902.07811 quotes them). On average r²SCAN's were 0.28 eV (5.9%) off, PBEsol's 0.20 eV (4.2%) and RPBE's 0.41 eV (8.7%), mostly too low, where our mark was 5%. Their changes between faces were 38 to 43% off, against a mark of 35%, though about 89% had the right sign.", "doubts": ["Some of these results are doubtful; see the notes after them."], "results": {"r²SCAN": {"ballistic_conductance_along": {"[10-10]": {"in_quanta_of_2e2_over_h": 1.33, "per_area_of_the_cross_section_per_fOhm_m2": 0.0871, "the_bulk's_per_fOhm_m2": 0.0358, "over_the_bulk's": 2.43, "quanta_with_the_chemical_potential_shifted_by_eV": {"-0.2": 2.16, "-0.1": 2.29, "+0.1": 1.75, "+0.2": 1.8}, "percent_in_the_up_spin": 77, "conductivity_over_the_bulk's_if_all_states_had_one_lifetime": 0.744}}, "density_of_states_at_the_chemical_potential_per_eV_and_atom_of_the_conductor": 0.173, "the_bulk's_density_of_states": 0.0277, "work_function_eV": 4.08, "excess_energy_eV_per_atom": 0.759, "excess_energy_per_nominal_surface_J_m2": 3.46, "moments_in_the_atoms'_spheres_muB": {"least": -0.2, "most": 0.31, "sum": 1.87}, "another_state_of_the_spins": {"from": "larger starting moments", "moments_muB": {"least": -0.16, "most": 0.17, "sum": 0.24}}}, "PBEsol": {"lengths_scaled_by": 0.9952, "ballistic_conductance_along": {"[10-10]": {"in_quanta_of_2e2_over_h": 2.73, "per_area_of_the_cross_section_per_fOhm_m2": 0.18, "the_bulk's_per_fOhm_m2": 0.0464, "over_the_bulk's": 3.88, "quanta_with_the_chemical_potential_shifted_by_eV": {"-0.2": 3.37, "-0.1": 3.08, "+0.1": 3.25, "+0.2": 3.15}, "percent_in_the_up_spin": 61, "conductivity_over_the_bulk's_if_all_states_had_one_lifetime": 1.11}}, "density_of_states_at_the_chemical_potential_per_eV_and_atom_of_the_conductor": 0.411, "the_bulk's_density_of_states": 0.0345, "work_function_eV": 4.1, "excess_energy_eV_per_atom": 0.787, "excess_energy_per_nominal_surface_J_m2": 3.63, "moments_in_the_atoms'_spheres_muB": {"least": -0.06, "most": 0.14, "sum": 0.46}}, "RPBE": {"lengths_scaled_by": 1.0087, "ballistic_conductance_along": {"[10-10]": {"in_quanta_of_2e2_over_h": 1.54, "per_area_of_the_cross_section_per_fOhm_m2": 0.0986, "the_bulk's_per_fOhm_m2": 0.0413, "over_the_bulk's": 2.39, "quanta_with_the_chemical_potential_shifted_by_eV": {"-0.2": 2.94, "-0.1": 2.48, "+0.1": 2.61, "+0.2": 2.97}, "percent_in_the_up_spin": 72, "conductivity_over_the_bulk's_if_all_states_had_one_lifetime": 0.677}}, "density_of_states_at_the_chemical_potential_per_eV_and_atom_of_the_conductor": 0.294, "the_bulk's_density_of_states": 0.034, "work_function_eV": 3.91, "excess_energy_eV_per_atom": 0.641, "excess_energy_per_nominal_surface_J_m2": 2.88, "moments_in_the_atoms'_spheres_muB": {"least": -0.07, "most": 0.23, "sum": 1.9}}, "PBEsol+SOC": {"no_result": "It's magnetic in PBEsol, and we added spin–orbit coupling only where there are no moments."}}, "agreement_on_the_conductance_per_area": {"[10-10]": {"range_across_methods_as_percent_of_their_mean": 76, "it_is": "above the bulk's in every method"}}, "inside_the_wire": {"about": "In r²SCAN. The shares of the conductance along [10-10] weigh each state by its projections on the atoms' spheres, which favour d orbitals.", "a_bond_joins_atoms_of_the_ideal_cut_within_A": 2.67, "percent_of_the_bulk's_bonds_lost": 19, "mean_change_in_a_bond's_length_percent": -2.0, "widest_distance_across_between_nuclei_A": 11.5, "percent_of_atoms_that_lost_a_bond": 50, "percent_of_the_conductance_on_those": 70}, "structure_in_r²SCAN": {"repeat_A": [[5.0874, 0.0, 0.0]], "currents'_directions": {"[10-10]": [1.0, 0.0, 0.0]}, "atoms_A": [["N", 1.705, 6.186, 9.316], ["N", 4.249, 6.186, 10.775], ["Ta", 0.013, 4.739, 9.316], ["Ta", 2.556, 4.738, 10.776], ["Ta", 0.016, 7.621, 9.326], ["Ta", 2.559, 7.621, 10.765], ["N", 4.272, 6.187, 7.87], ["Ta", 2.552, 4.748, 7.857], ["N", 1.728, 6.186, 12.221], ["N", 1.681, 3.341, 9.328], ["Ta", 0.008, 4.747, 12.235], ["N", 4.225, 3.34, 10.764], ["Ta", 2.554, 7.615, 7.867], ["Ta", 0.01, 7.614, 12.224], ["N", 4.293, 3.362, 7.842], ["N", 1.75, 3.362, 12.25], ["N", 1.702, 9.037, 9.319], ["N", 4.246, 9.037, 10.773], ["N", 1.698, 6.198, 6.367], ["Ta", 0.033, 4.797, 6.374], ["N", 4.241, 6.197, 13.725], ["Ta", -0.049, 1.796, 9.255], ["Ta", 2.577, 4.796, 13.717], ["Ta", 2.496, 1.796, 10.836], ["N", 4.273, 9.029, 7.876], ["Ta", 0.039, 7.618, 6.369], ["N", 1.73, 9.029, 12.216], ["Ta", 2.583, 7.617, 13.723], ["N", 1.677, 3.425, 6.435], ["Ta", 2.466, 1.79, 7.849], ["N", 4.221, 3.424, 13.657], ["Ta", -0.077, 1.789, 12.243], ["Ta", 0.0, 10.504, 9.302], ["Ta", 2.543, 10.504, 10.79], ["N", 1.662, 8.999, 6.47], ["N", 4.045, 6.216, 5.059], ["N", 4.205, 8.998, 13.621], ["Ta", 2.783, 4.606, 5.039], ["Ta", 0.05, 1.977, 6.351], ["Ta", 2.468, 10.464, 7.825], ["N", 1.502, 6.215, 15.032], ["N", 1.668, 0.725, 9.282], ["Ta", -0.076, 10.464, 12.267], ["Ta", 0.239, 4.605, 15.053], ["N", 4.212, 0.724, 10.811], ["Ta", 2.759, 7.822, 5.052], ["Ta", 2.594, 1.976, 13.741], ["N", 4.218, 3.325, 5.083], ["Ta", 0.215, 7.82, 15.04], ["N", 4.117, 0.774, 7.432], ["N", 1.574, 0.773, 12.66], ["N", 1.675, 3.325, 15.01], ["Ta", -0.119, 10.44, 6.49], ["N", 4.232, 9.068, 5.127], ["Ta", 2.425, 10.439, 13.602], ["N", 1.689, 9.067, 14.965]], "their_moments_muB": [0.0, 0.0, 0.0, 0.0, 0.01, 0.01, 0.01, 0.02, 0.01, 0.0, 0.02, 0.0, -0.01, -0.01, 0.0, 0.0, 0.0, 0.0, -0.01, 0.12, -0.01, -0.04, 0.12, -0.04, 0.0, 0.13, 0.0, 0.13, 0.0, 0.0, 0.0, 0.0, -0.2, -0.2, -0.01, 0.0, -0.01, 0.25, 0.12, 0.23, 0.0, -0.01, 0.23, 0.25, -0.01, 0.31, 0.11, 0.02, 0.31, 0.0, 0.0, 0.02, 0.01, 0.0, 0.01, 0.0]}, "notes_on_the_results": {"doubts": ["It has moments in r²SCAN, unlike the bulk in these runs. r²SCAN tends to overestimate a metal's moments, so they may be too large or spurious.", "In r²SCAN and RPBE the conductance changes by over half within 0.1 eV of the chemical potential, so a small error in the levels would move it much.", "In r²SCAN two starts ended in different states of the spins. "]}, "run_times": ["r²SCAN relaxation of a bulk crystal, in VASP, 2 runs (2 atoms): 12 to 44 s each on 16 vCPUs (AMD EPYC, Intel Xeon).", "r²SCAN bands of a bulk crystal, in VASP (2 atoms): 494 s on 16 vCPUs (AMD EPYC).", "PBEsol relaxation of a bulk crystal, in VASP, 2 runs (2 atoms): 13 to 15 s each on 16 vCPUs (Intel Xeon).", "PBEsol bands of a bulk crystal, in VASP (2 atoms): 133 s on 16 vCPUs (Intel Xeon).", "RPBE relaxation of a bulk crystal, in VASP, 2 runs (2 atoms): 20 to 30 s each on 16 vCPUs (AMD EPYC).", "RPBE bands of a bulk crystal, in VASP (2 atoms): 160 s on 16 vCPUs (AMD EPYC).", "PBEsol bands with spin–orbit coupling of a bulk crystal, in VASP (2 atoms): 772 s on 16 vCPUs (AMD EPYC).", "PBEsol relaxation of a wire, in VASP, 2 runs (56 atoms): 3,129 to 3,147 s each on 32 vCPUs (AMD EPYC, Intel Xeon).", "r²SCAN relaxation of a wire, in VASP, 2 runs (56 atoms): 3,229 to 3,876 s each on 32 vCPUs (AMD EPYC).", "r²SCAN single point of a wire, in VASP, 3 runs (56 atoms): 1,757 to 5,593 s each on 32 vCPUs (AMD EPYC, Intel Xeon).", "r²SCAN relaxation of a wire, in VASP, which ended unfinished (56 atoms): 5,624 s on 32 vCPUs (AMD EPYC).", "r²SCAN bands of a wire, in VASP (56 atoms): 16,797 s on 32 vCPUs (AMD EPYC).", "r²SCAN single point of a bulk crystal, in VASP (2 atoms): 357 s on 16 vCPUs (AMD EPYC).", "PBEsol bands of a wire, in VASP (56 atoms): 9,714 s on 32 vCPUs (Intel Xeon).", "PBEsol single point of a wire, in VASP (56 atoms): 2,040 s on 32 vCPUs (Intel Xeon).", "PBEsol single point of a bulk crystal, in VASP (2 atoms): 46 s on 16 vCPUs (Intel Xeon).", "RPBE bands of a wire, in VASP (56 atoms): 10,370 s on 32 vCPUs (Intel Xeon).", "RPBE single point of a wire, in VASP (56 atoms): 1,343 s on 32 vCPUs (AMD EPYC).", "RPBE single point of a bulk crystal, in VASP (2 atoms): 32 s on 16 vCPUs (Intel Xeon)."]}